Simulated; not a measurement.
{"formula": "Sr2SnO4", "space_group": "I4/mmm", "property": "phonon spectrum", "method": {"name": "harmonic phonons by finite displacements in r²SCAN", "program": "Our DFT code for the forces and phonopy 4.13 for the interpolation, with our own scripts for the force constants and sums", "known_error": "In our tests of r²SCAN, 11 of 136 crystals with a measured structure had an imaginary mode, and in 7 crystals whose lowest mode was at 20i to 73i cm⁻¹, VASP's lay within 9 cm⁻¹ of it."}, "notes": ["The force constants are from frozen waves at 10 distinct wavevectors, on a superlattice that is at least 11 Å across.", "The LO–TO splitting is from Born charges and ε∞ found by perturbation theory in our DFT code with r²SCAN.", "The optical frequencies at Γ are without the shift of the longitudinal modes.", "The zone's boundary is listed only where a wave doubles the cell.", "The dispersion's lines are in the reciprocal axes of the conventional cell, and run from Γ up to the wave that doubles the primitive cell. A point with * is interpolated, which is least sure for the lowest branches, and can make a real mode imaginary. At ζ = 0 the longitudinal modes have their shift for that direction.", "A negative frequency is an imaginary one.", "Wavevectors q are in the reciprocal axes of the conventional cell.", "The values leave out spin–orbit coupling.", "The remaining notes are on the crystal's structure and ground state.", "The gap in r²SCAN is typically 20 to 30% too narrow, by our tests."], "caution": "Some of these results are doubtful; see the notes after them.", "structure": {"cell": {"a": 4.057, "c": 12.622}, "sites": [["Sr", "4e", 0, 0, 0.3537], ["Sn", "2a", 0, 0, 0], ["O", "4c", 0, 0.5, 0], ["O", "4e", 0, 0, 0.1633]], "relaxed_in": "r²SCAN", "starting_structure": "a calculated one from the Materials Project"}, "values": {"has_imaginary_modes": true, "most_imaginary_frequency_cm-1": -95, "most_imaginary_at": "q = (1/2, 1/2, 0)", "highest_frequency_cm-1": 802, "optical_frequencies_at_gamma_cm-1": [91, 91, 101, 101, 182, 202, 202, 207, 236, 236, 248, 258, 258, 329, 555, 583, 712, 712], "highest_longitudinal_frequency_at_gamma_cm-1": 774, "frequencies_at_zone_boundary_cm-1": {"q = (1/2, 1/2, 0)": [-95, -73, -26, 77, 94, 118, 134, 167, 170, 202, 216, 242, 334, 340, 350, 356, 385, 508, 556, 603, 802], "q = (1/2, 0, 1/2)": [59, 85, 90, 98, 119, 126, 133, 184, 189, 230, 239, 246, 247, 264, 305, 374, 399, 521, 568, 713, 763], "q = (0, 0, 1)": [66, 66, 77, 77, 108, 108, 147, 169, 177, 204, 204, 226, 226, 246, 261, 261, 413, 609, 645, 712, 712]}, "dispersion_cm-1": {"(ζ, 0, 0)": {"ζ = 0": [0, 0, 0, 91, 91, 101, 161, 182, 202, 205, 207, 236, 236, 248, 258, 329, 408, 555, 583, 712, 774], "ζ = 1/4*": [60, 69, 90, 90, 104, 113, 143, 162, 202, 216, 222, 238, 239, 262, 293, 345, 405, 555, 558, 713, 769], "ζ = 1/2": [46, 87, 88, 110, 119, 131, 132, 168, 193, 230, 239, 247, 255, 264, 300, 377, 393, 528, 563, 713, 763], "ζ = 3/4*": [79, 83, 88, 99, 106, 111, 158, 171, 181, 191, 210, 237, 241, 263, 285, 330, 400, 561, 586, 711, 760], "ζ = 1": [66, 66, 77, 77, 108, 108, 147, 169, 177, 204, 204, 226, 226, 246, 261, 261, 413, 609, 645, 712, 712]}, "(ζ, ζ, 0)": {"ζ = 0": [0, 0, 0, 91, 91, 101, 161, 182, 202, 205, 207, 236, 236, 248, 258, 329, 408, 555, 583, 712, 774], "ζ = 1/8*": [47, 52, 79, 91, 92, 112, 153, 169, 196, 200, 211, 236, 238, 263, 289, 334, 406, 555, 570, 700, 782], "ζ = 1/4": [71, 76, 77, 98, 109, 139, 144, 157, 169, 171, 228, 230, 284, 288, 325, 343, 402, 542, 555, 666, 794], "ζ = 3/8*": [-40, 36, 60, 90, 100, 112, 129, 166, 168, 187, 219, 240, 320, 328, 343, 348, 393, 518, 556, 624, 801], "ζ = 1/2": [-95, -73, -26, 77, 94, 118, 134, 167, 170, 202, 216, 242, 334, 340, 350, 356, 385, 508, 556, 603, 802]}, "(0, 0, ζ)": {"ζ = 0": [0, 0, 0, 91, 91, 101, 101, 202, 202, 207, 215, 236, 236, 248, 258, 258, 410, 583, 667, 712, 712], "ζ = 1/4*": [22, 22, 43, 90, 90, 102, 102, 201, 202, 202, 214, 235, 235, 248, 259, 259, 411, 586, 665, 712, 712], "ζ = 1/2": [42, 42, 85, 86, 86, 104, 104, 190, 202, 202, 205, 232, 232, 247, 260, 260, 412, 593, 658, 712, 712], "ζ = 3/4*": [58, 58, 81, 81, 107, 107, 122, 180, 188, 203, 203, 228, 228, 247, 260, 260, 413, 603, 650, 712, 712], "ζ = 1": [66, 66, 77, 77, 108, 108, 147, 169, 177, 204, 204, 226, 226, 246, 261, 261, 413, 609, 645, 712, 712]}}, "density_of_states": {"bin_width_cm-1": 50, "percent_of_modes": [2, 14, 15, 12, 14, 7, 7, 6, 2, 0, 4, 6, 1, 2, 2, 4, 0], "percent_imaginary": 1.8}, "mean_frequency_cm-1": null, "zero_point_energy_meV_per_atom": null, "vibrational_entropy_J_per_K_mol_atoms": null, "isochoric_heat_capacity_J_per_K_mol_atoms": null}, "ground_state": {"method": "r²SCAN", "program": "our DFT code", "energy_above_hull_meV_per_atom": 6, "magnetic_order": "none"}, "notes_on_the_results": {"notes": ["There are imaginary modes at 2 of the 10 wavevectors that were calculated. The lowest calculated mode is 95i cm⁻¹ at q = (1/2, 1/2, 0). It has 84% of its kinetic energy on O and 16% on Sr. O moves furthest. So the crystal would distort at 0 K, unless zero-point motion prevents it. Heat can make such a structure stable, which harmonic phonons can't show.", "The sums over the modes don't count as values, since they need every mode to be real. With every imaginary mode, which is 1.8% of all, taken as a real one of the same size, the sums over the zone give a mean frequency of 279 cm⁻¹, a zero-point energy of 51.8 meV per atom, and at 298 K an entropy of 26.8 and a heat capacity of 20.8 J/(K·mol of atoms). The lowest gap in the spectrum runs from 413 to 504 cm⁻¹.", "The remaining notes are on the crystal's structure and ground state.", "The crystal lies 6 meV per atom above another structure of this formula, one from the Materials Project in space group P4_2/ncm."]}, "run_times": {"this_property": ["Our DFT code, r²SCAN single point, 25 runs: from 7 s (7 atoms, 128 k-points) to 18 s (14 atoms, 64 k-points) on 4 vCPUs, summing to 5.9 min.", "Our DFT code, r²SCAN single point, 24 runs (28 atoms, 32 k-points): 9 to 15 s each on 16 vCPUs (AMD EPYC), summing to 4.6 min.", "Our DFT code, r²SCAN DFPT permittivity and Born charges with their ground state (7 atoms, 100 k-points, further k-points of its own for the field's response): 9 s on 4 vCPUs (AMD EPYC).", "phonopy, phonon spectrum and thermal properties from given force constants (7 atoms): 3 s on 4 vCPUs (AMD EPYC).", "phonopy, phonon density of states from given force constants (7 atoms): 2 s on 4 vCPUs (AMD EPYC).", "phonopy, phonon dispersion from given force constants (7 atoms): 1 s on 4 vCPUs (AMD EPYC).", "Together these used 98 vCPU-minutes."]}}